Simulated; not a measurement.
{"formula": "Na2BaSnS4", "space_group": "I-42m", "property": "band gap", "method": {"name": "HSE06, without phonons or spin–orbit coupling, but for the values that name the coupling", "program": "dft", "known_error": "In our tests on 150 semiconductors to which it gave 1 to 4 eV, HSE06 missed the measured gap by 0.3 eV on average, and was up to about 1 eV too narrow in ionic ones."}, "notes": ["The change that spin–orbit coupling makes to the gap is from HSE06 made self-consistent with it.", "Coordinates of k are in the reciprocal axes of the conventional cell."], "caution": "The crystal's structure or ground state is in some doubt; see the notes after the results.", "structure": {"cell": {"a": 7.229, "c": 7.995}, "sites": [["Na", "4d", 0, 0.5, 0.25], ["Ba", "2a", 0, 0, 0], ["Sn", "2b", 0, 0, 0.5], ["S", "8i", 0.1947, 0.1947, 0.3325]], "relaxed_in": "r²SCAN+rVV10", "starting_structure": "a calculated one, made by putting other elements into a structure from the Materials Project or the Crystallography Open Database and relaxing it with the learned potential PET-OMat"}, "values": {"band_gap_eV": 3.65, "gap_type": "direct", "valence_top_at": "Γ", "conduction_bottom_at": "Γ", "least_direct_gap_eV": 3.65, "band_gap_with_spin_orbit_eV": 3.64, "least_direct_gap_with_spin_orbit_eV": 3.64}, "measured": ["Measured on BaNa2SnS4 (I-42d): band gap 3.27 eV (powder).", "Measured on Na2BaSnS4 (tetragonal, I-42d): band gap 3.27 eV (single crystal)."], "ground_state": {"method": "r²SCAN+rVV10", "program": "dft", "energy_above_hull_meV_per_atom": 13, "band_gap_eV": 3.02, "band_gap_with_spin_orbit_eV": 3.03, "magnetic_order": "none"}, "notes_on_the_results": {"notes": ["The valence bands are as high at the zone-boundary point k = (0, 0, 1), to within 0.01 eV.", "The remaining notes are on the crystal's structure and ground state.", "The crystal lies 13 meV per atom above another structure of this formula, one from our own calculations in space group I-42d."]}, "run_times": {"this_property": ["HSE06 single point with band energies, 2 runs (8 atoms, 3×3×3 k-mesh): 8 s (bands at 1 k-point) and 11 s (bands at 5 k-points) on 16 vCPUs (AMD EPYC).", "HSE06+SOC single point with band energies (8 atoms, 3×3×3 k-mesh, bands at 1 k-point): 79 s on 16 vCPUs (Intel Xeon).", "Together these used 26 vCPU-minutes."]}}